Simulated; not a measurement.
{"formula": "HfZn5", "space_group": "P-62m", "property": "orbital make-up of the electronic states", "method": {"name": "r²SCAN, with Löwdin's projections of the states", "program": "our DFT code", "known_error": "In our tests on 61 crystals, our DFT code and VASP agreed within 0.05 eV on a centre and 1 point on a share nine times in ten, but another choice of orbitals often changes a share by 10 to 60% of itself, and typically moves a centre by 0.1 eV, or by 0.3 for an early metal's d and 0.7 for a metal's p."}, "notes": ["Our DFT code projects the states on free atoms' orbitals, made orthogonal by Löwdin's method, and our own script averages over energy, so counts and shares are approximate.", "A shell's centre is the mean energy of the middle 80% of its filled states, over all its element's atoms, and its marks are the means around their 10% and 90% points. Its count includes its share of the bonds, so a formally empty shell has one too.", "In our tests against measurement (in arXiv:1505.05245 and arXiv:2007.11150), r²SCAN put the d states of Zn and Cd 1.6 to 3.2 eV too high.", "Energies are from the Fermi level, and states are counted down to −17 eV. A shell may have gaps between its marks, so its centre is a mean and needn't be a level. Weight in a distant band can pull a mark far out, and the centre too.", "Densities of states are of both spins, and are converged to about 5%, except beside narrow peaks and in dips. Those at the Fermi level are averaged over about 0.1 eV, so beside a steep edge they take in its tail.", "The rest of the states lies in shells that aren't named, such as most elements' outer s, or in no orbital, as between the atoms. Most metals' empty p shells aren't projected on, so their neighbours' counts and shares take in part of that weight.", "These states are calculated without spin–orbit coupling, which would split Hf 5d."], "caution": "The crystal's structure or ground state is in some doubt; see the notes after the results.", "values": {"filled_shells": {"Hf 5d": {"electrons_per_atom": 3.8, "centre_eV": -2.13, "lower_mark_eV": -6.8, "upper_mark_eV": -0.3}, "Zn 3d": {"electrons_per_atom": 10.0, "centre_eV": -7.99, "lower_mark_eV": -8.8, "upper_mark_eV": -7.3}}, "states_at_the_fermi_level_per_eV_per_atom": 0.32, "mean_states_per_eV_per_atom_in_ranges_from_the_fermi_level": {"−1.5 to 0 eV": 0.36, "−0.3 to 0 eV": 0.32, "0 to 0.3 eV": 0.29, "0 to 1.5 eV": 0.34}, "shares_at_the_fermi_level_percent": {"Hf 5d": 68, "Zn 3d": 3, "the rest": 29}, "states_at_the_fermi_level_per_eV_per_atom_of_its_element": {"Hf 5d": 1.33, "Zn 3d": 0.01}}, "structure": {"cell": {"a": 5.078, "c": 4.076}, "sites": [["Hf", "1a", 0, 0, 0], ["Zn", "2c", "1/3", "2/3", 0], ["Zn", "3g", 0.4706, 0, 0.5]], "relaxed_in": "r²SCAN", "starting_structure": "a calculated one from the Alexandria database"}, "ground_state": {"method": "r²SCAN", "program": "our DFT code", "energy_above_hull_meV_per_atom": 87, "magnetic_order": "none"}, "notes_on_the_results": {"notes": ["Within 1.5 eV of the Fermi level the density of states, per eV and atom and averaged over about 0.1 eV, is highest (0.52) at +1.45 eV. Within 1.5 eV of the Fermi level it is lowest (0.25) at +1.00 eV.", "The remaining notes are on the crystal's structure and ground state.", "Another structure of this formula, one from Alexandria in space group Cmmm, lies 36 meV per atom below the crystal."]}, "run_times": {"this_property": ["Our DFT code, r²SCAN single point with density of states (6 atoms, 576 k-points, 3,600-point k-mesh for the density of states): 40 s on 4 vCPUs (Intel Xeon)."]}}